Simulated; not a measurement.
{"formula": "Ca5P8", "space_group": "C2/m", "property": "point defect", "of": {"defect": "N on P's site", "site": ["P", "4i", 0.2784, 0, 0.7422]}, "method": {"name": "r²SCAN supercell at one k-point, searched from several starting structures in PBEsol, corrected for its size, and set against HSE06's band edges", "program": "VASP 6.6.1, with our DFT code for the band edges and the permittivity, and pydefect 0.10.1 for the correction", "known_error": "This sort of defect wasn't checked systematically, but donors' levels deeper than 0.1 eV were 0.4 eV from measured ones on average, and anion vacancies' 0.6 eV; formation energies were 0.5 eV off for Schottky and Frenkel pairs, nearly all in halides, and a like calculation of neutral oxygen vacancies was 0.8 eV off."}, "notes": ["N₂ is taken as no richer than at 1000 K and 1 bar, and all else is at 0 K.", "An electron that might trap itself beside it wasn't sought. Only the nearest neighbours are listed, so longer bonds may be left out.", "The remaining notes are on the crystal's structure and ground state.", "The gap in r²SCAN is typically 20 to 30% too narrow, by our tests."], "caution": "Some of these results are doubtful; see the notes after them.", "structure": {"cell": {"a": 6.911, "b": 11.901, "c": 7.487, "beta": 108.2}, "sites": [["Ca", "2a", 0, 0, 0], ["Ca", "4g", 0, 0.325, 0], ["Ca", "4h", 0, 0.1654, 0.5], ["P", "4i", 0.2784, 0, 0.7422], ["P", "4i", 0.4475, 0, 0.3366], ["P", "8j", 0.2315, 0.3476, 0.7401]], "relaxed_in": "r²SCAN", "starting_structure": "a calculated one from the Materials Project"}, "values": {"host_band_gap_eV": 1.88, "stable_charges": [0], "transition_levels": [], "formation_energy_with_fermi_level_at_valence_band_top_eV": {"0": 0.94}, "formation_energy_with_fermi_level_in_mid_gap_eV": 0.94, "growth_for_these_energies": {"favours_the_defect": "most", "chemical_potentials_from_elements_at_0_K_eV": {"N": -1.08, "P": -0.41}, "in_equilibrium_with": ["solid CaP from the Materials Project", "solid Ca₂PN₃ from the Materials Project"]}}, "ground_state": {"method": "r²SCAN", "program": "our DFT code", "energy_above_hull_meV_per_atom": 0, "magnetic_order": "none"}, "notes_on_the_results": {"notes": ["Charges from +2 to −2 were calculated, in a supercell of 52 atoms whose images lie 10.9 Å apart. There, at one mean-value k-point, away from Γ, VASP relaxed 15 defect structures with PBEsol, and then, with r²SCAN, the best at each charge that the defect held. A relaxation stops, often at its first step in the second functional, once it is predicted to gain under 4 meV more in the first or 8 meV in the second, and that gain is counted. One that runs out of steps may have up to 50 meV left. The size correction (after Kumagai and Oba) uses a static permittivity of 13.9 to 18.7 by axis. Of three sites it is on the one that is lowest at a charge of 0, by 0.07 and 2.57 eV in PBEsol. Its other charges were started only there, and on another site its levels may differ.", "Aligned by the mean electrostatic potential, HSE06's valence-band top lies 0.32 eV below r²SCAN's, and its conduction-band bottom 0.15 eV above r²SCAN's, whose gap is 1.41 eV with the supercell's settings. Unless it is said below, a deep level stays put while those edges move, so its depth changes by that edge's shift.", "The defect is neutral at every Fermi level, with no level in the gap.", "At a charge of 0, it has 1 P at 1.62 Å, where P had 1 P at 2.15 Å, and lies 0.4 Å off the site.", "With the Fermi level at the valence-band top, the formation energy is 4.21 eV at a charge of −1 and 5.90 eV at −2. By these runs those charges are never stable, and in a larger cell the defect may not keep them."]}, "run_times": {"this_property": ["Our DFT code, r²SCAN single point (13 atoms, 32 k-points): 10 s on 4 vCPUs (AMD EPYC).", "Our DFT code, HSE06 single point with band energies (13 atoms, 63 k-points, bands at 5 k-points): 3.4 min on 16 vCPUs (AMD EPYC).", "Our DFT code, r²SCAN single point with band energies (13 atoms, 63 k-points, bands at 4 k-points): 10 s on 4 vCPUs (AMD EPYC).", "Our DFT code, r²SCAN DFPT Γ-point phonons, permittivity and Born charges with their ground state (13 atoms, 84 k-points, further k-points of its own for the field's response): 61 s on 16 vCPUs (AMD EPYC).", "pydefect, finite-size charge corrections, 25 runs: 2 to 3 s each on 4 vCPUs, summing to 64 s.", "Its runs, timed or not, include those on the perfect crystal, and any on an element, but not those behind its hull of competing phases."]}}